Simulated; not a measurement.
{"stack_from_the_bottom_up": "Mo(110) | Al3Ir(11-20)", "subject": "The electrical resistance and the adhesion of a clean, sharp join of two conductors, as at the floor of a via in a chip's wiring.", "series": ["Sharp joins with Mo(110) (what changes is the other conductor, and with it the match of the lattices)", "Sharp joins with Al3Ir(11-20) (what changes is the other conductor, and with it the match of the lattices)"], "method": {"structure": "Plane-wave PAW r²SCAN in our DFT code, at 0 K, with a smooth cutoff centred on 570 eV and no spin–orbit coupling. The slab has 85 atoms and 60 Å², with vacuum beyond it and a dipole correction. Its crystals share one plane lattice, at which each bulk was relaxed along the normal. Each lead's outer planes keep that bulk's spacing, and the upper ones move as one block. The rest was relaxed with 12 k-points in the plane and 0.2 eV of Gaussian smearing, without spin.", "search": "The learned potentials PET-MAD-XS and PET-MAD proposed forms, in 360 relaxations and short anneals. Those varied each crystal's translation and twin, and the number of each lead's atoms at its face (by whole formula units), which come from or go to its bulk. 2 of 2 independent searches ended within 0.01 J/m² of PET-MAD's lowest. r²SCAN relaxed 2 forms, and the lowest that kept both leads' crystals whole is given. The faces, their terminations and orientation, and the repeat were chosen, and not searched. The interfaces were kept sharp, so mixing and reaction weren't tried.", "resistance": "Landauer transmission at zero bias between two semi-infinite perfect crystals, from plane-wave PAW DFT in our DFT code, in r²SCAN, PBEsol, LAK (the meta-GGA of Lebeda, Aschebrock and Kümmel) and PBEsol+SOC (with spin–orbit coupling), all on one structure. The junction's potential comes from a slab of 170 atoms, with about 15 Å or more of each crystal, k-points that span 38 Å or more, a Gaussian smearing of 0.1 eV and no search for lower electronic states. Each crystal's potential comes from a bulk run of its own. The plane waves fade out smoothly around 570 eV in r²SCAN, 330 eV in PBEsol, 570 eV in LAK and 330 eV in PBEsol+SOC. The conductance per area, G, is averaged over the electrons' energies at 300 K, with the atoms at rest, and is summed over 912 inequivalent k-points in r²SCAN, which the program refined. With G₁ and G₂ the perfect crystals' ballistic conductances, the specific resistance is 1/G − (1/G₁ + 1/G₂)/2, a formula that takes the arriving electrons' directions to be randomised. 1 fΩ m² is 10⁻¹⁵ Ω m².", "adhesion": "The work of adhesion parts two materials. A bare lead is left with a perfect, pure face, for which any atoms come from or go to its bulk. Each half keeps the stack's plane lattice, and was shaken and relaxed by r²SCAN, with no search for reconstructions. The energies are single points with 28 k-points and 0.15 eV of smearing, extrapolated to none, each with a search for lower electronic states, which tries other magnetic orders in r²SCAN only. PBEsol and RPBE use r²SCAN's structures, scaled evenly to their own mean volume of the two leads."}, "checks_and_errors": {"resistance": "This method missed its lab check. On sharp joins of 27 pairs of elemental metals, the main method differed from the resistances measured in cold, mostly sputtered multilayers by a factor of 1.8 on average, with 16 too high, and several off by over threefold. A magnet counted by a quarter of the sum of its two spins' resistances. Without the 4 pairs that mix most in those samples the mean factor was 1.6. Where two pairs' measurements differ by over 75%, it ordered them rightly 83% of the time. Through a layer of h-BN it was many orders of magnitude under the one measurement, whose transferred sheet may not have been in clean contact. We found no usable measurement for a conducting liner, a residue or a compound's join. As a second code, SIESTA with TBtrans repeated 88 of our smaller junctions in PBEsol, on the same structures and by the same formula. Of those, 53 had a liner or residue, and 81 were drawn at random. It gave no result on 2 more. It hadn't finished 2 more. Our DFT code's whole resistance differed from SIESTA's by a median 1.9%, and by at most 17%.", "adhesion": "Works of adhesion missed our lab check, on 12 similar pairs, nearly all with Cu. Clean cells at 0 K differed from the measurements, most of which were made hot, by 99% of their size on average (10 too high).", "our_tests_of_these_stacks": "In 12 stacks, longer leads with refined k-points moved the resistance by under 4%, but by 9% through graphene. In eight, denser k-points moved the work by under 1%. Relaxing 4 Å more of each lead moved the work by up to 3%, and the resistance by up to 4% in six joins and by 5, 9 and 21% through three crystalline films. In 12 joins drawn at random, a search of twice the effort from another seed found a form over 0.01 J/m² lower once, by 0.02 J/m². Another orientation can change both values far more. ", "limits": "A real join is often rough, mixed or contaminated. A small repeat has no widely spaced misfit dislocations, and fixes the crystals' orientation and strain."}, "layers_in_r²SCAN": {"lower Mo": {"crystal": "bcc", "surface_cells": 9, "principal_strains_in_the_plane_percent": [-2.1, -2.7], "strain_along_the_normal_percent": 2.1}, "upper Al3Ir": {"crystal": "space group P6_3/mmc", "surface_cells": 1, "principal_strains_in_the_plane_percent": [2.8, 2.2], "strain_along_the_normal_percent": -1.8, "least_angle_between_its_closest_rows_and_those_of_the_crystal_below_deg": 0}, "atoms_added_to_the_lower_and_the_upper_lead's_perfect_face": [0, 0]}, "resistance": {"by_method": {"r²SCAN": {"specific_resistance_fOhm_m2": 6.51, "conductance_per_fOhm_m2": 0.1139, "perfect_crystal's_ballistic_conductance_per_fOhm_m2": {"lower Mo": 1.22, "upper Al3Ir": 0.268}, "percent_of_channels_reflected": {"lower Mo": 90.7, "upper Al3Ir": 57.6}, "percent_that_must_reflect_for_want_of_a_channel_at_the_same_wavevector_of_this_cell": {"lower Mo": 78.0, "upper Al3Ir": 0.0}, "program's_estimate_of_the_k_sum's_error_in_the_conductance_percent": 0.8}, "PBEsol": {"specific_resistance_fOhm_m2": 4.97, "conductance_per_fOhm_m2": 0.1431, "perfect_crystal's_ballistic_conductance_per_fOhm_m2": {"lower Mo": 1.26, "upper Al3Ir": 0.308}, "percent_of_channels_reflected": {"lower Mo": 88.6, "upper Al3Ir": 53.6}, "percent_that_must_reflect_for_want_of_a_channel_at_the_same_wavevector_of_this_cell": {"lower Mo": 76.0, "upper Al3Ir": 1.0}, "change_in_the_resistance_on_every_other_k_point_percent": -5.5}, "LAK": {"specific_resistance_fOhm_m2": 6.78, "conductance_per_fOhm_m2": 0.1101, "perfect_crystal's_ballistic_conductance_per_fOhm_m2": {"lower Mo": 1.18, "upper Al3Ir": 0.267}, "percent_of_channels_reflected": {"lower Mo": 90.6, "upper Al3Ir": 58.8}, "percent_that_must_reflect_for_want_of_a_channel_at_the_same_wavevector_of_this_cell": {"lower Mo": 77.0, "upper Al3Ir": 0.0}, "program's_estimate_of_the_k_sum's_error_in_the_conductance_percent": 0.9}, "PBEsol+SOC": {"specific_resistance_fOhm_m2": 4.99, "conductance_per_fOhm_m2": 0.1422, "perfect_crystal's_ballistic_conductance_per_fOhm_m2": {"lower Mo": 1.24, "upper Al3Ir": 0.306}, "percent_of_channels_reflected": {"lower Mo": 88.6, "upper Al3Ir": 53.5}, "percent_that_must_reflect_for_want_of_a_channel_at_the_same_wavevector_of_this_cell": {"lower Mo": 75.0, "upper Al3Ir": 0.0}, "program's_estimate_of_the_k_sum's_error_in_the_conductance_percent": 0.9}}, "range_across_methods_as_percent_of_their_mean": 31.2, "what_it_adds_to_a_via_of_10_by_10_nm_in_r²SCAN_ohm": 65.1, "specific_resistance_if_the_join_scattered_every_electron_at_random_from_r²SCAN's_leads_fOhm_m2": 2.27}, "adhesion": {"lower Mo | upper Al3Ir": {"work_of_adhesion_J_m2": {"r²SCAN": 4.13, "PBEsol": 4.25, "RPBE": 3.53}, "work_functions_of_the_parted_faces_in_r²SCAN_eV": {"lower half": 4.71, "upper half": 4.66}}}, "with_copper_for_comparison": {"Cu(111) | Mo(110)": {"specific_resistance_fOhm_m2": {"r²SCAN": 1.46, "PBEsol": 1.39, "LAK": 1.53}, "work_of_adhesion_J_m2": {"r²SCAN": 3.58, "PBEsol": 3.82, "RPBE": 2.85}}, "Cu(111) | Al3Ir(11-20)": {"specific_resistance_fOhm_m2": {"r²SCAN": 4.76, "PBEsol": 3.49, "LAK": 4.82, "PBEsol+SOC": 3.62}, "work_of_adhesion_J_m2": {"r²SCAN": 2.55, "PBEsol": 2.72, "RPBE": 1.98}}}, "bonds_and_charges_in_r²SCAN": {"lower Mo | upper Al3Ir": {"spacing_of_the_two_first_layers_A": 2.24, "their_ranges_of_heights_A": [0.06, 0.18], "pairs_of_the_two_materials": {"Mo-Al": {"shortest_A": 2.6, "within_3.19_A": {"per_nm2": 33.2, "mean_A": 2.82}}, "Mo-Ir": {"shortest_A": 2.77, "within_3.43_A": {"per_nm2": 13.3, "mean_A": 3.0}}}, "atoms_at_the_interface": {"lower Mo": {"Mo": {"atoms": 9, "mean_bader_charge_e": -0.17}}, "upper Al3Ir": {"Al": {"atoms": 6, "mean_bader_charge_e": 1.51}, "Ir": {"atoms": 2, "mean_bader_charge_e": -4.23}}}}, "the leads' deeper relaxed planes": {"lower Mo": {"Mo": {"atoms": 18, "mean_bader_charge_e": 0.02}}, "upper Al3Ir": {"Al": {"atoms": 12, "mean_bader_charge_e": 1.91}, "Ir": {"atoms": 4, "mean_bader_charge_e": -5.56}}}, "net_bader_charge_e_per_nm2": {"lower Mo": -2.3, "upper Al3Ir": 2.3}}, "structure": {"about": "The relaxed slab. Its first 18 atoms and its next 16 are perfect crystal, which the lower and the upper lead continue.", "cell_A": [[7.5584, 0.0, 0.0], [0.0, 7.9658, 0.0], [0.0, 0.0, 33.0]], "atoms_A": [["Mo", 5.039, 4.425, 8.776], ["Mo", 0.0, 5.311, 8.776], ["Mo", 2.519, 6.196, 8.776], ["Mo", 5.039, 7.081, 8.776], ["Mo", 0.0, 0.0, 8.776], ["Mo", 2.519, 0.885, 8.776], ["Mo", 5.039, 1.77, 8.776], ["Mo", 0.0, 2.655, 8.776], ["Mo", 2.519, 3.54, 8.776], ["Mo", 6.299, 3.54, 6.5], ["Mo", 1.26, 4.425, 6.5], ["Mo", 3.779, 5.311, 6.5], ["Mo", 6.299, 6.196, 6.5], ["Mo", 1.26, 7.081, 6.5], ["Mo", 3.779, 0.0, 6.5], ["Mo", 6.299, 0.885, 6.5], ["Mo", 1.26, 1.77, 6.5], ["Mo", 3.779, 2.655, 6.5], ["Al", 3.747, 5.974, 24.14], ["Al", 3.811, 1.991, 24.14], ["Al", 6.312, 3.346, 24.14], ["Al", 1.246, 7.329, 24.14], ["Al", 1.246, 4.619, 24.14], ["Al", 6.312, 0.636, 24.14], ["Ir", 6.228, 5.974, 24.14], ["Ir", 1.329, 1.991, 24.14], ["Al", 7.526, 5.974, 26.237], ["Al", 0.032, 1.991, 26.237], ["Al", 2.532, 3.346, 26.237], ["Al", 5.025, 7.329, 26.237], ["Al", 5.025, 4.619, 26.237], ["Al", 2.532, 0.636, 26.237], ["Ir", 2.449, 5.974, 26.237], ["Ir", 5.108, 1.991, 26.237], ["Mo", 1.235, 7.104, 15.616], ["Mo", 3.779, -0.001, 15.594], ["Mo", 6.323, 0.861, 15.616], ["Mo", 1.297, 1.769, 15.551], ["Mo", 3.805, 2.661, 15.554], ["Mo", 6.328, 3.532, 15.601], ["Mo", 1.23, 4.433, 15.601], ["Mo", 3.753, 5.303, 15.554], ["Mo", 6.261, 6.196, 15.551], ["Mo", 2.511, 6.199, 13.325], ["Mo", 5.034, 7.077, 13.332], ["Mo", 0.0, 0.0, 13.297], ["Mo", 2.524, 0.888, 13.332], ["Mo", 5.047, 1.766, 13.325], ["Mo", 7.55, 2.65, 13.327], ["Mo", 2.513, 3.553, 13.303], ["Mo", 5.045, 4.412, 13.303], ["Mo", 0.008, 5.315, 13.327], ["Mo", 3.781, 5.313, 11.047], ["Mo", 6.297, 6.193, 11.039], ["Mo", 1.26, 7.083, 11.057], ["Mo", 3.779, 0.0, 11.055], ["Mo", 6.298, 0.882, 11.057], ["Mo", 1.262, 1.772, 11.039], ["Mo", 3.777, 2.652, 11.047], ["Mo", 6.299, 3.54, 11.063], ["Mo", 1.259, 4.425, 11.063], ["Al", 0.012, 5.718, 17.743], ["Al", 7.545, 2.245, 17.743], ["Al", 2.518, 3.428, 17.789], ["Al", 5.101, 7.268, 17.821], ["Al", 5.039, 4.536, 17.79], ["Al", 2.457, 0.696, 17.822], ["Ir", 2.519, 6.027, 17.924], ["Ir", 5.038, 1.938, 17.924], ["Al", 3.785, 5.985, 19.96], ["Al", 3.772, 1.98, 19.96], ["Al", 6.285, 3.333, 19.935], ["Al", 1.234, 7.314, 19.861], ["Al", 1.273, 4.632, 19.935], ["Al", 6.323, 0.65, 19.861], ["Ir", 6.282, 5.953, 19.948], ["Ir", 1.276, 2.012, 19.948], ["Al", 7.54, 5.979, 22.041], ["Al", 0.018, 1.985, 22.042], ["Al", 2.516, 3.338, 22.039], ["Al", 5.055, 7.342, 22.025], ["Al", 5.041, 4.626, 22.038], ["Al", 2.502, 0.622, 22.024], ["Ir", 2.466, 5.968, 22.069], ["Ir", 5.092, 1.996, 22.069]]}, "run_times": ["r²SCAN relaxation of a bulk crystal, in our DFT code (1 atoms): 5 s on 8 vCPUs (AMD EPYC).", "r²SCAN relaxation of a bulk crystal, in our DFT code (8 atoms): 29 s on 16 vCPUs (AMD EPYC).", "r²SCAN relaxation of the bulk crystals on their common plane lattice, in our DFT code (8 atoms): 87 s on 16 vCPUs (Intel Xeon).", "search for the stack's forms with the learned potentials PET-MAD-XS and PET-MAD, 2 runs (85 atoms): 341 to 390 s each on 16 vCPUs (Intel Xeon).", "r²SCAN relaxation of the stack, in our DFT code, 2 runs (85 atoms): 249 to 406 s each on 16 vCPUs (AMD EPYC, Intel Xeon).", "r²SCAN single point, in our DFT code, 3 runs (40 to 85 atoms): 563 to 2,097 s each on 16 vCPUs (Intel Xeon).", "r²SCAN relaxation of one of the parted halves, in our DFT code, 2 runs (40 to 45 atoms): 53 to 62 s each on 16 vCPUs (AMD EPYC 9R45, Intel Xeon 6975P-C).", "PBEsol relaxation of a bulk crystal, in our DFT code (1 atoms): 7 s on 8 vCPUs (AMD EPYC).", "PBEsol relaxation of a bulk crystal, in our DFT code (8 atoms): 31 s on 16 vCPUs (Intel Xeon 6975P-C).", "PBEsol single point, in our DFT code, 3 runs (40 to 85 atoms): 201 to 729 s each on 16 vCPUs (Intel Xeon).", "RPBE relaxation of a bulk crystal, in our DFT code (1 atoms): 7 s on 8 vCPUs (AMD EPYC).", "RPBE relaxation of a bulk crystal, in our DFT code (8 atoms): 39 s on 16 vCPUs (Intel Xeon).", "RPBE single point, in our DFT code, 3 runs (40 to 85 atoms): 123 to 635 s each on 16 vCPUs (AMD EPYC, AMD EPYC 9755).", "r²SCAN transmission in our DFT code, 2 runs (170 atoms): 74 to 360 s each on one H100.", "PBEsol transmission in our DFT code (170 atoms): 61 s on one H100.", "LAK transmission in our DFT code, 2 runs (170 atoms): 75 to 355 s each on one H100.", "PBEsol+SOC transmission in our DFT code, 2 runs (170 atoms): 218 to 1,435 s each on one H100."]}